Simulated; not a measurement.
{"formula": "BaAuScTe3", "space_group": "Pnma", "property": "Bader charges", "method": {"name": "r²SCAN+rVV10, with Bader's analysis of the density", "program": "our DFT code", "known_error": "In our tests on over 100 crystals, our DFT code's and VASP's mean charges of an element differed by 0.01 e in the median, and by about 0.3 e at most, in perchlorates, where our DFT code's match a calculation with all the electrons."}, "notes": ["Sites are numbered by element in the order of the structure's list, and are given only where an element's atoms differ by 0.05 e or more.", "A Bader charge is not an oxidation state: in a salt it's usually smaller, and in an alloy it also counts how the atoms share the space.", "Our own script averages the atoms' charges, and gives any maximum of the density on a bond between two like atoms of a non-metal or metalloid to those atoms.", "The values leave out spin–orbit coupling.", "The remaining notes are on the crystal's structure and ground state.", "Without spin–orbit coupling, a narrow gap in r²SCAN+rVV10 of a compound of Sb, Te, Hg or Tl can be too wide as well as too narrow.", "With spin–orbit coupling a gap in r²SCAN+rVV10 is usually too narrow, so it needn't be nearer the real one than the gap without."], "caution": "The crystal's structure or ground state is in some doubt; see the notes after the results.", "values": {"mean_charges_e": {"Ba": 1.39, "Au": -0.32, "Sc": 1.7, "Te": -0.92}, "charges_of_unlike_sites_e": {"Te1": -1.2, "Te2": -0.99, "Te3": -0.58}, "mean_basin_volumes_Å3": {"Ba": 27.4, "Au": 23.8, "Sc": 11.9, "Te": 39.7}}, "structure": {"cell": {"a": 14.691, "b": 4.366, "c": 11.362}, "sites": [["Ba", "4c", 0.2224, 0.25, 0.0491], ["Au", "4c", 0.4909, 0.25, 0.5869], ["Sc", "4c", 0.0154, 0.25, 0.3328], ["Te", "4c", 0.0972, 0.25, 0.5677], ["Te", "4c", 0.3581, 0.25, 0.7635], ["Te", "4c", 0.3911, 0.25, 0.3634]], "relaxed_in": "r²SCAN+rVV10", "starting_structure": "a calculated one from the Open Quantum Materials Database"}, "ground_state": {"method": "r²SCAN+rVV10", "program": "our DFT code", "energy_above_hull_meV_per_atom": 13, "magnetic_order": "none"}, "notes_on_the_results": {"notes": ["The remaining notes are on the crystal's structure and ground state.", "The ground state's band edges weren't searched for again with spin–orbit coupling, so its gap with that may be too wide."]}, "run_times": {"this_property": ["Our DFT code, r²SCAN+rVV10 single point with Bader charges (24 atoms, 60 k-points): 46 s on 16 vCPUs (Intel Xeon)."]}}